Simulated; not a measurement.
{"formula": "CeGeOSe2", "space_group": "P2_1/m", "property": "magnetic ground state among collinear orders", "method": {"name": "r²SCAN", "program": "dft", "known_error": "On compounds of Ce, Yb and the actinides in our tests, it told rightly whether a magnet has a net moment or is an antiferromagnet in 29 of 41, and gave moments to 30 of 43 that have no magnetic order. Its competing phases and elements may have used any of our builds. Put on one zero, their energies agreed within 0.13 meV per atom in nine of ten, but about one magnetic run in fifty ended in another state."}, "notes": ["The moments are spins alone, and a site's is that within a sphere whose radius is about 0.4 of its atom's shortest bond.", "A label such as Se1 counts that element's sites, in the structure's order.", "The polarisation is averaged over about 0.1 eV.", "r²SCAN leaves the 4f electron of trivalent Ce at the Fermi level, which can make an insulator a metal. A partly filled 4f shell has several states in r²SCAN, and a calculation can end in one that is up to 0.1 eV per atom above the lowest.", "The moment on Ce is the spin alone, without the orbital moment, which opposes the spin and is usually larger."], "caution": "Some of these results are doubtful; see the notes after them.", "values": {"magnetic_order": "ferromagnetic", "kind_of_order_is_decided_in_this_method": false, "net_moment_μB_per_formula_unit": 0.42, "magnetisation_T": 0.048, "site_moments_μB": {"Ce": 0.49, "O": -0.03, "Se1": -0.04}, "spin_polarisation_at_fermi_level_percent": 74, "list_of_orders_from_another_structure_or_filling": [{"order": "spins opposed in half of the Ce–Ce pairs at 3.76 Å, half at 3.90 Å and half at 11.13 Å (0.4 μB on Ce)", "energy_meV_per_magnetic_atom": -1.2}, {"order": "spins opposed in none of the Ce–Ce pairs at 3.76 Å, none at 3.90 Å and all at 11.13 Å (0.3 μB on Ce)", "energy_meV_per_magnetic_atom": -0.8}, {"order": "parallel spins (0.3 μB on Ce)", "energy_meV_per_magnetic_atom": 0}, {"order": "spins opposed in half of the Ce–Ce pairs at 3.76 Å, all at 3.90 Å and half at 11.13 Å (0.3 μB on Ce)", "energy_meV_per_magnetic_atom": 2.2}, {"order": "spins opposed in all of the Ce–Ce pairs at 3.76 Å, none at 3.90 Å and all at 11.13 Å (0.3 μB on Ce)", "energy_meV_per_magnetic_atom": 5.7}]}, "structure": {"cell": {"a": 3.95, "b": 3.898, "c": 13.371, "beta": 90.27}, "sites": [["Ce", "2e", 0.2498, 0.25, 0.0951], ["Ge", "2e", 0.2908, 0.25, 0.6068], ["O", "2e", 0.7505, 0.25, 0.0003], ["Se", "2e", 0.2473, 0.25, 0.8002], ["Se", "2e", 0.2751, 0.25, 0.3908]], "relaxed_in": "r²SCAN", "starting_structure": "a calculated one from the Alexandria database"}, "ground_state": {"method": "r²SCAN", "program": "dft", "energy_above_hull_meV_per_atom": 29}, "notes_on_the_results": {"notes": ["By their coarse meshes of k-points, the list's energies can be several meV off.", "The runs in the list of orders had another structure, spin state or filling of the orbitals than the ground state, so their energies don't measure the coupling of its spins.", "The crystal's relaxation began in space group P4/nmm with 10 atoms in the primitive cell, and didn't keep that symmetry.", "The magnetic order is undecided, since an order that lay near or below parallel spins in rougher runs has no final run on this structure. The values are for the lowest that has one. DFT often gives a metal weak moments that the real one lacks, so this one's may not be real.", "This is the lowest state found from 11 collinear starts. The list's distances and energies, per Ce, are from rougher runs with fewer k-points, on the structure to which parallel spins first relaxed. With the two compared states relaxed and with the full k-points, the best other state lies 16.5 meV per Ce higher. The list leaves out further states, from +5.7 up.", "Parallel spins gain 40 meV per Ce on leaving the crystal's symmetry, under which the electrons share a degenerate level's orbitals equally. That comes from filling some of those orbitals rather than others, together with the distortion, and mostly from the filling if the atoms hardly move.", "Spin–orbit coupling, which the search of orders leaves out, splits an f shell's levels by itself, so the real crystal may gain nothing by distorting.", "Another order, which lay 0.8 meV per Ce below parallel spins in the rougher runs, has no final run on this state's structure. So their lead may be smaller."]}}